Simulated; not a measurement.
{"formula": "CaAgSn", "space_group": "P-6m2", "property": "orbital make-up of the electronic states", "method": {"name": "r²SCAN, with Löwdin's projections of the states", "program": "our DFT code", "known_error": "In our tests on 61 crystals, our DFT code and VASP agreed within 0.05 eV on a centre and 1 point on a share nine times in ten, but another choice of orbitals often changes a share by 10 to 60% of itself, and typically moves a centre by 0.1 eV, or by 0.3 for an early metal's d and 0.7 for a metal's p."}, "notes": ["Our DFT code projects the states on free atoms' orbitals, made orthogonal by Löwdin's method, and our own script averages over energy, so counts and shares are approximate.", "A shell's centre is the mean energy of the middle 80% of its filled states, over all its element's atoms, and its marks are the means around their 10% and 90% points. Its count includes its share of the bonds, so a formally empty shell has one too.", "Energies are from the Fermi level, and states are counted down to −12 eV, or −17 for Sn 5s and Sn 5p. A shell may have gaps between its marks, so its centre is a mean and needn't be a level. Weight in a distant band can pull a mark far out, and the centre too.", "Densities of states are of both spins, and are converged to about 5%, except beside narrow peaks and in dips. Those at the Fermi level are averaged over about 0.1 eV, so beside a steep edge they take in its tail.", "The rest of the states lies in shells that aren't named, such as most elements' outer s, or in no orbital, as between the atoms. Most metals' empty p shells aren't projected on, so their neighbours' counts and shares take in part of that weight.", "The empty d shell of Ca is projected on for the shares, and not for the counts.", "The d shell of Ca is wide enough to take in part of the neighbours' states, so its weight at the Fermi level can be too high.", "These states are calculated without spin–orbit coupling, which would split Sn 5p."], "values": {"filled_shells": {"Ag 4d": {"electrons_per_atom": 9.8, "centre_eV": -4.78, "lower_mark_eV": -5.2, "upper_mark_eV": -4.1}, "Sn 5s": {"electrons_per_atom": 1.6, "centre_eV": -7.21, "lower_mark_eV": -8.4, "upper_mark_eV": -3.0}, "Sn 5p": {"electrons_per_atom": 3.7, "centre_eV": -1.87, "lower_mark_eV": -4.8, "upper_mark_eV": -0.4}}, "states_at_the_fermi_level_per_eV_per_atom": 0.23, "mean_states_per_eV_per_atom_in_ranges_from_the_fermi_level": {"−1.5 to 0 eV": 0.56, "−0.3 to 0 eV": 0.4, "0 to 0.3 eV": 0.16, "0 to 1.5 eV": 0.23}, "shares_at_the_fermi_level_percent": {"Sn 5p": 58, "Ca 3d": 26, "Ag 4d": 7, "Sn 5s": 1, "the rest": 8}, "states_at_the_fermi_level_per_eV_per_atom_of_its_element": {"Ca 3d": 0.18, "Ag 4d": 0.045, "Sn 5s": 0.01, "Sn 5p": 0.39}}, "structure": {"cell": {"a": 4.809, "c": 11.035}, "sites": [["Ca", "1a", 0, 0, 0], ["Ca", "2g", 0, 0, 0.3317], ["Ag", "1d", "1/3", "2/3", 0.5], ["Ag", "2i", "2/3", "1/3", 0.1889], ["Sn", "1f", "2/3", "1/3", 0.5], ["Sn", "2h", "1/3", "2/3", 0.1436]], "relaxed_in": "r²SCAN", "starting_structure": "a calculated one, made by putting other elements into a structure from the Materials Project or the Crystallography Open Database and relaxing it with the learned potential PET-OMat"}, "ground_state": {"method": "r²SCAN", "program": "our DFT code", "energy_above_hull_meV_per_atom": 0, "magnetic_order": "none"}, "notes_on_the_results": {"notes": ["Within 1.5 eV of the Fermi level the density of states, per eV and atom and averaged over about 0.1 eV, is highest (0.80) at −0.35 eV. It stays above half of that from −1.68 to −0.18 eV, which reaches beyond those 1.5 eV. Within 1.5 eV of the Fermi level it is lowest (0.056) at +0.80 eV."]}, "run_times": {"this_property": ["Our DFT code, r²SCAN single point with density of states, 2 runs (9 atoms, 324 k-points, 1,536-point k-mesh for the density of states): 25 to 29 s each on 16 vCPUs (AMD EPYC).", "Of these, the runs added for the analysis of the shells (methods run: r²SCAN) used 7.7 vCPU-minutes.", "Of these, the runs added for the analysis of the Fermi level (methods run: r²SCAN) used 6.7 vCPU-minutes.", "A calculation may also rest on runs that weren't added for it."]}}